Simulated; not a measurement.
{"material": "amorphous Al₄₅B₃₉Si₁₆ oxynitride with 46% N", "nominal_atomic_percent": {"Al": 19.7, "B": 17.07, "N": 25.86, "O": 30.36, "Si": 7.0}, "how_its_cells_were_made": "The learned potential PET-MAD-S 1.6 cooled 6 melts of about 100 atoms (starting temperature 3600 to 4200 K) at 100 to 120 K/ps, with its pressure corrected to DFT's, to 45% of their starting temperature, and then to 300 K in a few ps. VASP, in r²SCAN+rVV10 without spin, then relaxed each glass's atoms and volume at 0 K. Springs kept the hot anions from pairing. So fast a quench leaves more disorder than a real glass has, and the composition may really crystallise or unmix.", "cell": "Number 4 of 6. One cell's values scatter about the glass's.", "atoms_in_the_cell": {"Al": 20, "B": 18, "N": 26, "O": 32, "Si": 7}, "structure": {"method": "A learned potential's quench, last relaxed in r²SCAN+rVV10 by our DFT code.", "cubic_cell_side_angstrom": 10.3, "positions_angstrom": {"Al": [[7.16, 3.09, 2.32], [0.7, 3.74, 5.1], [0.5, 8.29, 6.26], [0.31, 1.29, 3.26], [3.63, 4.76, 8.21], [3.41, 7.21, 6.55], [8.83, 0.95, 0.86], [7.54, 8.22, 9.88], [6.69, 3.21, 9.44], [9.56, 1.57, 6.46], [5.86, 0.13, 7.66], [4.53, 3.04, 3.15], [5.68, 9.51, 2.38], [4.14, 10.22, 5.09], [1.79, 4.42, 2.1], [4.12, 7.43, 3.5], [5.16, 4.91, 5.37], [2.22, 9.09, 0.01], [10.13, 6.98, 0.72], [2.64, 9.67, 7.47]], "B": [[1.73, 7.06, 8.76], [1.97, 2.94, 7.44], [4.83, 5.18, 2.32], [4.47, 1.1, 9.13], [3.14, 2.75, 5.54], [2.62, 9.88, 2.84], [6.21, 5.43, 9.13], [8.3, 10.09, 3.38], [6.56, 6.62, 3.69], [8.72, 5.5, 9.32], [4.22, 1.33, 1.24], [7.84, 8.68, 6.83], [0.94, 2.47, 0.88], [2.87, 2.69, 9.74], [8.36, 10.09, 8.75], [1.61, 0.79, 5.19], [6.99, 8.82, 4.45], [6.36, 1.27, 0.27]], "N": [[3.93, 9.41, 3.36], [4.14, 0.12, 8.21], [6.17, 7.98, 3.53], [5.3, 5.79, 3.7], [5.95, 1.5, 9.12], [0.39, 7.3, 4.68], [7.46, 4.81, 9.02], [7.3, 9.28, 8.05], [1.85, 3.39, 0.2], [3.68, 1.66, 10.24], [2.16, 3.61, 6.19], [0.12, 1.58, 0.19], [5.5, 0.66, 1.24], [9.27, 0.67, 8.05], [1.93, 7.81, 7.52], [2.18, 5.7, 8.9], [8.37, 9.84, 10.15], [7.96, 6.28, 4.04], [8.71, 6.81, 9.88], [2.98, 1.33, 5.4], [3.03, 3.03, 8.35], [9.08, 0.63, 2.63], [6.9, 10.23, 3.8], [0.71, 5.46, 1.11], [0.43, 1.79, 5.02], [7.42, 2.25, 0.66]], "O": [[1.11, 7.75, 9.87], [8.58, 8.88, 4.09], [6.81, 4.42, 5.6], [5.88, 6.78, 9.3], [1.62, 0.12, 3.71], [3.64, 1.75, 2.41], [6.16, 2.33, 3.69], [6.14, 8.4, 0.83], [4.72, 6.26, 1.37], [3.54, 4.45, 2.51], [3.71, 8.2, 10.08], [4.39, 5.71, 6.85], [1.3, 4.9, 3.82], [5.18, 4.47, 9.17], [2.19, 9.79, 1.56], [9.47, 4.36, 5.62], [7.99, 1.67, 5.69], [4.23, 3.41, 4.93], [0.8, 2.2, 7.73], [1.31, 9.97, 6.15], [0.91, 2.67, 2.26], [2.51, 7.07, 2.69], [8.35, 3.74, 3.36], [1.59, 10.21, 8.96], [9.14, 8.35, 6.73], [3.89, 8.87, 6.2], [5.69, 4.03, 1.96], [9.9, 4.74, 9.09], [5.61, 0.74, 5.89], [3.03, 6.71, 4.95], [9.63, 7.7, 2.19], [6.9, 8.58, 5.82]], "Si": [[6.73, 1.3, 4.82], [8.15, 4.66, 4.71], [9.28, 7.39, 3.71], [1.04, 4.84, 9.9], [4.98, 7.39, 0.26], [1.7, 6.52, 3.97], [0.38, 1.05, 8.91]]}}, "density": {"method": "The volume that VASP's r²SCAN+rVV10 gave after the learned potential's quench.", "known_error": "It was 4% from the measured density (root mean square) in 45 oxide glasses and dense films.", "g_per_cm3": 2.75}, "thermal_conductivity": {"method": "Calculated by the harmonic theory of Allen and Feldman, in r²SCAN+rVV10 without spin, by our plane-wave PAW DFT code. That relaxed the cell's atoms again at its volume, to 0.003 eV/Å, and found its force constants by perturbation theory, at 500 eV and Γ. They were interpolated to 4×4×4 wavevectors, with the long-ranged forces of the Born charges. A mode's diffusivity sums its couplings to the others by the heat flux, and we gave that sum's delta function a Gaussian's standard deviation of 1.8 meV, which is four spacings of the lower half of the modes. The modes have Bose–Einstein statistics, and the structure is frozen at every temperature. Anharmonicity, the long free paths of sound waves, any electrons' heat and a film's interfaces are left out.", "known_error": "It usually reads low, and it failed its check on films. For about 55 bulk oxide glasses at room temperature, it gave a median 0.8 of the measured value, and 0.65 to 1.1 for eight in ten. About a quarter of those were measured as diffusivities, which we multiplied by our own heat capacities. For 19 oxide and nitride films the median was 0.8 too, but that range was 0.5 to 1.6, and it predicted the changes between one laboratory's films no better than assuming none. In–Zn and In–Ga–Zn oxides read 0.45 to 0.75, and no oxide of Hf or Zr could be checked. Other temperatures are nearly unchecked, and the cold values can be much lower still, as Si₃N₄'s was at 100 K.", "cautions": ["Some of these results are doubtful; see the notes after them."], "at_300_k_w_per_m_k": 1.19, "along_x_y_and_z_at_300_k_w_per_m_k": [1.29, 1.14, 1.15], "by_temperature_w_per_m_k": {"100 K": 0.485, "150 K": 0.748, "200 K": 0.943, "250 K": 1.09, "300 K": 1.19, "400 K": 1.34, "500 K": 1.43, "600 K": 1.48}, "notes_on_the_results": {"cautions": ["In this cell, halving or doubling the Gaussian changes the value at 100 K by 12%."]}}, "dielectric_response": {"method": "Perturbation theory in r²SCAN+rVV10 by our DFT code, on a shifted 2×2×2 mesh, with the ions' part from the harmonic modes at Γ. One soft mode can dominate that part in a cell.", "known_error": "These weren't themselves checked against measurements. In 356 oxide cells both constants were a median 2% above those of a method in VASP, whose static constant erred by about 25% against measured oxides. That one was 1.6 to 1.8 times too high for five of nine films with much La or Zr, and only 0.4 to 0.6 of the four highest measured constants, those of Nb₂O₅, SrTa₂O₆, LaLuO₃ and a bismuth borate.", "electronic_dielectric_constant": 3.2, "static_dielectric_constant": 7.24, "mean_born_charges_e": {"Al": 2.81, "B": 2.07, "N": -2.14, "O": -1.88, "Si": 3.2}}, "run_times": ["r²SCAN+rVV10 relaxation, perturbation theory with a field and Allen–Feldman sums in our DFT code (103 atoms): 399 s on 16 vCPUs (AMD EPYC)."]}